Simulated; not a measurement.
{"formula": "C12H10Co2O11S2", "space_group": "C2/c", "property": "refractive index and optical absorption", "method": {"name": "r²SCAN+rVV10 by independent particles, moved to HSE06's gap, without excitons, local fields, phonons or spin–orbit coupling", "program": "dft", "known_error": "We have no test on magnets, and in our tests on 54 other crystals with direct gaps over 1.2 eV, it missed the refractive index measured below the gap by 3% on average."}, "notes": ["The onsets share the error of HSE06's gap. In our tests on 44 magnetic insulators of 3d metals, HSE06 missed the measured gap, mostly an edge of absorption, by 0.7 eV on average, and was usually too wide.", "Coordinates of k are in the reciprocal axes of the conventional cell.", "The remaining notes are on the crystal's structure and ground state.", "Without a U, the gap in r²SCAN+rVV10 of a compound with moments on an open d shell can be several times too narrow.", "r²SCAN+rVV10 can choose the wrong magnetic order, or give one to a crystal that really has none."], "caution": "Some of these results are doubtful; see the notes after them.", "structure": {"cell": {"a": 19.679, "b": 7.397, "c": 10.599, "beta": 102.58}, "sites": [["Co", "8f", 0.0069, 0.1764, 0.0841], ["H", "8f", 0.0302, 0.3154, 0.6449], ["H", "8f", 0.0344, 0.4396, 0.917], ["H", "8f", 0.041, 0.0637, 0.759], ["H", "8f", 0.1787, 0.4516, 0.0301], ["H", "8f", 0.1838, 0.0794, 0.9328], ["C", "8f", 0.1088, 0.3466, 0.3075], ["C", "8f", 0.1198, 0.0929, 0.6229], ["C", "8f", 0.1818, 0.3995, 0.3558], ["C", "8f", 0.1915, 0.0753, 0.6091], ["C", "8f", 0.2102, 0.4943, 0.467], ["C", "8f", 0.2171, 0.0101, 0.0131], ["O", "4e", 0, 0.0186, 0.25], ["O", "8f", 0.0136, 0.3194, 0.919], ["O", "8f", 0.0684, 0.3563, 0.3863], ["O", "8f", 0.0718, 0.023, 0.5329], ["O", "8f", 0.0919, 0.2918, 0.1924], ["O", "8f", 0.1077, 0.1723, 0.7205], ["S", "8f", 0.2438, 0.3288, 0.2759]], "relaxed_in": "r²SCAN+rVV10", "starting_structure": "a measured one from the Crystallography Open Database"}, "values": {"refractive_index_at_long_wavelengths": 1.81, "electronic_permittivity": 3.26, "refractive_index_at_589_nm": 1.85, "refractive_index_at_589_nm_by_polarisation": {"along b": 1.66, "at 5° from c": 1.85, "nearly perpendicular to the bc plane": 2.03}, "birefringence_at_long_wavelengths": 0.326, "birefringence_at_589_nm": 0.376, "abbe_number": 22, "onset_of_direct_absorption_at_1_per_μm_eV": 3.5, "onset_above_band_gap_eV": 0.09, "onset_of_direct_absorption_at_10_per_μm_eV": 4.16, "direct_absorption_at_589_nm_per_μm": 0, "efficiency_of_an_ideal_solar_cell_0.5_μm_thick_by_direct_absorption_percent": 1.2}, "ground_state": {"method": "r²SCAN+rVV10", "program": "dft", "energy_above_hull_meV_per_atom": 159, "magnetic_order": "ferromagnetic", "kind_of_order_is_decided_in_this_method": false}, "notes_on_the_results": {"notes": ["Every transition is moved up by 1.92 eV, which makes the least direct gap 3.48 eV, as in HSE06. The band gap in HSE06 is 3.41 eV, and without a phonon or the flip of a spin nothing is absorbed between the two.", "The transition across r²SCAN+rVV10's least direct gap, at the zone-boundary point k = (1, 0, 0), is forbidden or nearly so: its Kane energy 2|p|²/m is under 0.01 eV. The first transition at that point whose mean Kane energy is 1 eV or more lies 1.78 eV higher.", "Some polarisation reaches 1 per μm at 3.49 eV, and at 3.63 eV all of them do, a spread of 0.14 eV. The first polarisation lies at 25° from c and the last along b, 90° apart.", "Up to 10 eV, the mean ε₂, smoothed by 0.1 eV, has peaks of 0.76 at 4.2 eV, 4.1 at 5.3 eV, 2.1 at 7.2 eV and 2.3 at 9.1 eV.", "The shift exceeds the gap that it corrects, so the strength of the absorption near the edge is uncertain. Where that absorption is strong, the index is uncertain too, even at long wavelengths. In a magnet one shift for all transitions is crude, and those within an ion's own shell, which colour many such crystals, are missing.", "The remaining notes are on the crystal's structure and ground state.", "The magnetic order is undecided, since the lowest states are too close to rank with confidence."]}, "run_times": {"this_property": ["HSE06 single point with band energies (74 atoms, 12 k-points, bands at 3 k-points, spin-polarised): 1.8 min on 32 vCPUs (AMD EPYC).", "r²SCAN+rVV10 single point with independent-particle optics (74 atoms, 72 k-points, 377 bands, k·p interpolation between the k-points, spin-polarised): 4.0 min on 16 vCPUs (AMD EPYC).", "r²SCAN+rVV10 single point with independent-particle optics (74 atoms, 72 k-points, 1 k-point for the optics, 116 empty bands, spin-polarised): 5.0 min on 16 vCPUs (AMD EPYC).", "Together these used 3.4 vCPU-hours."]}}